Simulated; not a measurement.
{"molecule": "PhCHO", "what": "The cross section and rate for the ionisation of benzaldehyde by electrons, with its polarisability, in the gas", "formula": "C7H6O", "smiles": "O=Cc1ccccc1", "about": "Each species is calculated as one molecule in vacuum, in its lowest form found. Molecules are chosen to fill series, and some have never been made.", "series": ["The ions of the benzenes PhX, in the gas", "The ions of aldehydes and ketones, in the gas"], "method": {"structure": "The lowest form found of the neutral, a singlet, from starts that the learned potential OrbMol-v2 proposed. It was relaxed in ωB97X-D3(BJ), in PySCF.", "cross_section": "The binary-encounter-Bethe (BEB) model of Kim and Rudd (Phys. Rev. A 50, 3954), a formula with no fitted constant, on the binding and kinetic energies of Hartree–Fock orbitals from PySCF 2.15.1. Those are in def2-TZVP. The level with the largest share (100%) of the orbital that ωB97X-D3(BJ)'s ion lacks is moved to ωB97M-V's vertical ionisation energy, as is any that lies above that, and the others keep Hartree–Fock's energies, which are often too deep. The rates depend strongly on those levels, so they're rougher than the peak. It's the total over all the ions that a collision gives, but leaves out excitation followed by autoionisation. Orbitals of like energies are listed together.", "on_G₀W₀'s_levels": "The same sum, on ωB97X-D3(BJ)'s orbitals in that basis, with their binding energies from PySCF's G₀W₀ (density-fitted, by analytic continuation), and with no level moved. Each estimates a band of the photoelectron spectrum, without spin–orbit coupling, though beyond about 20 eV a real band often breaks up into satellites. Levels that DFT puts deeper than 40 eV only keep DFT's energies, and are marked so. A level's make-up is Löwdin's, in the free atoms' orbitals.", "dipole_and_polarisability": "ωB97M-V without its VV10 term, in PySCF, with all electrons in x2c-TZVPPall and diffuse functions. The polarisability is the electronic part alone, from the dipole in small static fields."}, "checks_against_measurements": ["On 13 measured peak cross sections of main-group molecules (etchants, CO2 and halides of Si, Ga, Ge and Sn), BEB on Hartree–Fock's levels is off by a mean of 1.54 Å² (20.6%), and it misses the limits that were set beforehand (20% in values, 50% in their differences, and 85% of those with the right sign). Its mean signed error is -9.8%, and its largest is 3.71 Å². Its differences between related molecules are 38% off, and 10 of the 11 that are clearly not zero have the right sign. On those 13, BEB on G₀W₀'s levels is off by 22.7%, and misses the limits too. On 7 more (alcohols, oxides of nitrogen and C2H2), which are too few to judge, the two are off by 12.5% and 20.6%, or 16.1% and 19.5% with a rough value for SiMe4.", "The rates, and the cross sections away from the peak, aren't checked.", "On 240 measured photoelectron bands up to 20 eV, of 50 small closed-shell molecules with no metal (matched in order), G₀W₀ is off by a mean of 0.24 eV (1.6%) and at most 1.0 eV, which passes the limit of 3% that was set beforehand. On 58 measured first bands of closed shells, many with heavy atoms, G₀W₀ is off by a mean of 0.15 eV (1.3%) and at most 0.5 eV, which passes the limit of 3% that was set beforehand. Radicals' aren't checked.", "On 16 measured polarisabilities (of hydrides, halides, three metallocenes and OsO4), ωB97M-V is off by a mean of 0.31 Å³ (3.6%), which passes the limit of 6% that was set beforehand, as do its trends. Its mean signed error is -2.2%, and its largest is 0.93 Å³. Its differences between related molecules are 11% off, and 23 of the 23 that are clearly not zero have the right sign."], "vertical_ionisation_energy_eV": {"ωB97M-V": 9.61, "PBE0-D3(BJ)": 9.46, "r²SCAN-D4": 9.22, "B2GP-PLYP-D3(BJ)": 9.71, "CCSD(T)": 9.74}, "Hartree–Fock_orbitals_[binding_eV,kinetic_eV,electrons]": [[9.6, 29.5, 4, "moved to the ionisation energy"], [11.7, 56.5, 2], [13.7, 33.6, 2], [13.9, 37.9, 2], [14.4, 40.5, 2], [15.1, 36.0, 2], [16.4, 32.5, 2], [16.8, 48.3, 2], [16.9, 37.2, 2], [17.8, 47.5, 2], [18.4, 39.7, 2], [19.5, 30.3, 2], [21.5, 41.8, 2], [23.0, 38.6, 2], [24.2, 43.4, 2], [28.3, 42.7, 4], [31.8, 39.7, 2], [37.9, 72.5, 2], [306.6, 435.9, 14], [559.3, 794.5, 2]], "BEB_cross_section_Å²": {"10 eV": 0.116, "12 eV": 0.764, "15 eV": 1.97, "20 eV": 4.74, "30 eV": 9.42, "50 eV": 13.7, "70 eV": 14.9, "100 eV": 14.7, "200 eV": 11.9, "500 eV": 7.12, "1000 eV": 4.35}, "its_peak": {"eV": 80, "Å²": 14.9}, "BEB_rate_coefficient_for_Maxwellian_electrons_m³_per_s": {"kT = 2 eV": {"value": 3.7e-16, "with_the_methods'_highest_and_lowest_ionisation_energies": [3.5e-16, 4.7e-16]}, "kT = 3 eV": {"value": 2.8e-15, "with_the_methods'_highest_and_lowest_ionisation_energies": [2.7e-15, 3.3e-15]}, "kT = 5 eV": {"value": 1.8e-14, "with_the_methods'_highest_and_lowest_ionisation_energies": [1.8e-14, 2e-14]}, "kT = 10 eV": {"value": 9.6e-14, "with_the_methods'_highest_and_lowest_ionisation_energies": [9.4e-14, 1e-13]}}, "on_G₀W₀'s_levels": {"G₀W₀_levels_[binding_eV,kinetic_eV,electrons,make-up]": [[9.7, 32.1, 4, "94% C 2p"], [10.2, 59.1, 2, "69% O 2p"], [12.8, 37.8, 4, "69% C 2p"], [13.1, 41.4, 2, "68% C 2p, 23% H 1s"], [14.1, 35.4, 2, "68% C 2p, 28% O 2p"], [15.0, 44.2, 4, "56% C 2p, 21% O 2p"], [15.2, 37.7, 2, "69% C 2p"], [15.9, 44.9, 2, "54% C 2p"], [16.5, 39.1, 2, "55% C 2p, 20% H 1s"], [17.7, 31.0, 2, "58% C 2p, 24% H 1s"], [19.1, 40.3, 2, "49% C 2p, 22% C 2s"], [20.2, 39.3, 2, "52% C 2p, 29% C 2s"], [21.2, 43.7, 2, "46% C 2p, 34% C 2s"], [24.2, 43.6, 4, "58% C 2s, 30% C 2p"], [26.9, 40.4, 2, "71% C 2s"], [32.2, 73.1, 2, "55% O 2s, 20% C 2s"], [280.5, 435.4, 14, "99% C 1s", "DFT's"], [522.9, 793.8, 2, "100% O 1s", "DFT's"]], "BEB_cross_section_Å²": {"10 eV": 0.0819, "12 eV": 0.823, "15 eV": 2.34, "20 eV": 5.8, "30 eV": 11.2, "50 eV": 15.9, "70 eV": 17.0, "100 eV": 16.7, "200 eV": 13.4, "500 eV": 7.94, "1000 eV": 4.83}, "its_peak": {"eV": 77, "Å²": 17.0}, "BEB_rate_coefficient_for_Maxwellian_electrons_m³_per_s": {"kT = 2 eV": 4.2e-16, "kT = 3 eV": 3.3e-15, "kT = 5 eV": 2.2e-14, "kT = 10 eV": 1.1e-13}, "agreement": "Its first level, at 9.66 eV, is 1% above ωB97M-V's vertical ionisation energy. Its peak is 14% above that on Hartree–Fock's levels, and its rate at kT = 3 eV is 17% above theirs."}, "in_ωB97M-V": {"dipole_moment_D": 3.31, "mean_polarisability_Å³": 12.8}, "atoms_in_ωB97X-D3(BJ)_Å": "O 0.000 0.000 0.000; C -0.658 1.000 -0.166; C -2.140 1.025 -0.301; C -2.797 2.246 -0.486; C -4.186 2.282 -0.613; C -4.916 1.093 -0.553; C -4.262 -0.131 -0.369; C -2.877 -0.167 -0.243; H -0.166 2.003 -0.230; H -2.214 3.172 -0.531; H -4.701 3.236 -0.758; H -6.005 1.118 -0.652; H -4.841 -1.057 -0.324; H -2.341 -1.109 -0.098", "run_times": ["ωB97X-D3(BJ) relaxations of a neutral species, with its vibrations, and its single points in four functionals and with spin–orbit coupling, and its ions at that structure, its Hartree–Fock orbitals and its dipole in small fields, in PySCF (14 atoms): 376 s on 8 vCPUs (Intel Xeon).", "ωB97X-D3(BJ) single points of a neutral and its cation, with the neutral's Hartree–Fock orbitals and G0W0 levels, in PySCF (14 atoms): 80 s on 8 vCPUs (AMD EPYC)."]}